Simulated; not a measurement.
{"material": "amorphous SiO₂/largely crystalline HfO₂ with an oxide layer of 50% Na and 50% Nb", "family": "dipole layers between amorphous silica and largely crystalline hafnia", "design": {"dopant": "Na", "codopant": "Nb", "share": 50}, "added_cations_1e14_per_cm2": {"Na": 3.63, "Nb": 3.63}, "method": "Learned potentials made this structure. NEP89 quenched the two films, and PET-MAD relaxed them, and then, with every mass set to 25 u, melted the middle of the stack at 5000 K, held it at 3200 K for 4.5 ps, cooled it to 1400 K in 9 ps and then to 100 K, and relaxed it. r²SCAN at 500 eV (PAW, Γ point, dipole correction) then relaxed it for up to 12 steps, towards 0.12 eV/Å. Atoms tagged 0 stayed where the potentials put them, and those tagged 2 moved as one body. The undoped stacks' and crystalline oxides' values were calculated beforehand in the DFT code, with the same PAW files. A threshold shift is the vacuum step of a blank, which is the same stack with a layer of HfO₂, less this stack's.", "check_against_measurements": "This method missed its check: for six elements, differences between mean shifts were 0.32 V off, where 0.25 was allowed and predicting no change gives 0.44. That supports a large change's direction, and not its size. The other quantities are unchecked. No measured shift was compared for Na. No measured shift was compared for Nb.", "limits": "There is no silicon channel, gate metal or fixed charge, and the layer was put at the interface by hand. The potentials have no explicit long-range electrostatics. PET-MAD's energies favour large dipoles more than r²SCAN's do, so it probably exaggerates differences between layers. The slab's free faces can set its gap. The melt's height is fixed by an assumed volume for each oxide, which the added thickness mostly repeats.", "note": "This is one small glass. Its step scatters from glass to glass by 0.6 to 1.2 V, depending on the layer, so only the mean of many is a prediction. A state's shares are as the DFT code divides it among the atoms, and another division would give other shares.", "zero_of_the_shifts": "The blank only adds HfO₂ to HfO₂, which should shift nothing, yet its vacuum step lies 0.26 ± 0.05 V from that of the stack with no layer, for an unknown cause. So the zero of these shifts is unsure by about that much, and those from the blank were mostly more negative than the measured ones.", "threshold_shift_of_all_cells_V": {"mean": -1.181, "standard_error": 0.086, "cells": 126, "mean_from_the_stack_with_no_layer": -0.92}, "r2SCAN": {"vacuum_step_hafnia_less_silica_eV": -0.948, "slab_gap_eV": 3.759, "highest_filled_state_shares": {"O": 0.93, "Si": 0.05, "Hf": 0.0, "Nb": 0.01, "Na": 0.01}, "lowest_empty_state_shares": {"O": 0.33, "Si": 0.0, "Hf": 0.05, "Nb": 0.61, "Na": 0.0}, "threshold_shift_V": -0.343, "largest_force_left_eV_per_angstrom": 0.097, "dopants": {"Na": {"effective_coordination_number": 4.12, "oxygen_bond_angstrom": 2.407, "share_of_its_oxygens_on_Si": 0.14, "share_of_its_oxygens_on_Hf": 0.71}, "Nb": {"effective_coordination_number": 4.32, "oxygen_bond_angstrom": 1.901, "share_of_its_oxygens_on_Si": 0.06, "share_of_its_oxygens_on_Hf": 0.71}}, "Si_O_Si_bridges": 47, "oxygens_on_one_Si": 2, "O_O_bonds": 0}, "structure_from_the_learned_potentials": {"cell_angstrom": [10.5, 10.5, 29.0], "elements": "O Si O Si O O O Si Si Si Si O O O O O O O Si O O O O O O O O Si Si O O O Si Si Si Si O O O O O Si O Si Si O O Si O O O Si Si Si O O Si O O O O O O O O O O Si Si O O Si O O O Hf Hf O O O O Hf Hf O O Hf O O O Hf Hf O Hf O O O O O O Hf Hf Hf O Hf Hf O O O O O O O O O Hf Hf Hf O O O O Hf Hf O O O Hf O O Hf O Hf Hf O Hf O O O O Hf O O O O O O Nb Na O Nb O O O Na Nb Na Na O O O O O O Nb", "tags": "00011100100010000111001100100010110000110000111000011111110011111011111012211122112222122111112111222211121111111112222122222211112121212212222211111111111111111111", "positions_angstrom": [[5.39, 8.342, 5.785], [2.246, 3.444, 5.869], [2.34, 6.485, 7.853], [3.536, 8.968, 10.865], [9.061, 5.298, 10.633], [6.397, 9.207, 12.58], [1.194, 2.421, 5.151], [0.856, 8.887, 6.367], [7.68, 4.643, 10.035], [4.861, 2.137, 6.483], [2.404, 6.354, 6.224], [0.125, 1.775, 7.476], [9.75, 9.457, 10.258], [1.341, 10.381, 5.93], [5.27, 7.155, 8.1], [6.27, 3.005, 6.495], [5.158, 4.375, 8.344], [3.071, 3.896, 9.699], [1.965, 1.228, 11.057], [5.62, 6.65, 12.932], [3.773, 2.955, 5.576], [7.704, 4.504, 8.379], [0.738, 5.827, 18.117], [3.827, 5.071, 11.847], [3.962, 6.274, 5.855], [1.108, 8.76, 7.965], [2.48, 8.045, 10.069], [6.443, 4.4, 7.348], [5.823, 9.786, 6.398], [7.312, 9.922, 5.81], [7.368, 10.491, 10.367], [1.628, 7.661, 5.629], [5.436, 5.32, 12.015], [6.324, 2.696, 11.569], [0.986, 2.712, 8.456], [5.941, 8.342, 8.956], [6.418, 5.698, 6.356], [5.719, 9.681, 8.027], [3.087, 0.035, 10.918], [0.45, 8.636, 12.481], [4.353, 1.982, 8.034], [0.433, 1.247, 5.973], [5.031, 0.62, 5.925], [8.786, 10.09, 6.362], [10.205, 9.83, 11.822], [5.009, 8.643, 10.242], [0.327, 2.922, 17.834], [1.553, 7.498, 8.866], [9.752, 8.802, 6.099], [9.444, 0.815, 5.511], [1.853, 4.984, 5.534], [2.655, 4.106, 11.255], [0.096, 5.16, 10.09], [5.221, 8.241, 13.142], [0.644, 0.685, 11.783], [2.508, 2.582, 11.851], [7.288, 10.434, 11.999], [5.139, 2.592, 10.461], [0.121, 3.906, 9.103], [8.699, 10.322, 7.978], [7.541, 8.217, 9.218], [6.387, 5.48, 10.661], [5.972, 3.897, 12.647], [0.348, 6.621, 9.471], [1.586, 1.706, 9.562], [2.088, 3.343, 7.468], [1.202, 4.879, 11.265], [8.394, 9.636, 9.414], [4.409, 3.18, 9.127], [7.624, 3.16, 10.71], [8.792, 10.304, 12.554], [5.295, 6.881, 6.499], [6.454, 7.668, 16.553], [7.762, 0.551, 23.845], [7.433, 9.301, 22.031], [4.609, 5.718, 19.778], [7.34, 0.592, 18.595], [0.81, 7.585, 20.107], [10.202, 0.556, 23.794], [4.905, 9.307, 21.835], [8.461, 5.678, 18.149], [2.095, 4.052, 18.386], [1.071, 4.051, 22.32], [2.511, 4.05, 23.847], [4.952, 7.555, 23.793], [8.907, 5.801, 23.42], [6.862, 0.125, 16.38], [7.761, 4.051, 23.849], [2.184, 2.301, 22.032], [9.99, 2.326, 19.757], [7.193, 7.266, 18.371], [0.758, 0.676, 20.142], [7.263, 4.0, 18.581], [6.018, 0.557, 20.22], [2.512, 0.55, 23.846], [6.286, 9.296, 18.421], [5.927, 5.599, 18.213], [8.848, 7.74, 19.538], [7.434, 2.302, 22.033], [3.656, 5.8, 23.421], [3.657, 9.299, 23.42], [6.321, 4.052, 22.321], [3.514, 3.957, 19.925], [9.893, 5.856, 19.652], [10.108, 9.461, 19.674], [2.184, 9.301, 22.032], [6.022, 4.029, 20.219], [6.075, 7.404, 20.128], [3.816, 8.889, 17.775], [0.838, 4.033, 20.13], [5.977, 2.246, 18.283], [1.474, 0.346, 16.034], [3.059, 2.258, 18.113], [3.513, 7.571, 19.978], [4.539, 2.183, 19.713], [1.07, 0.551, 22.321], [8.907, 2.301, 23.422], [10.202, 4.056, 23.79], [10.156, 2.308, 21.836], [8.781, 4.058, 19.989], [7.762, 7.551, 23.846], [1.071, 7.551, 22.318], [8.907, 9.301, 23.421], [2.511, 7.549, 23.844], [10.155, 9.31, 21.835], [10.155, 5.81, 21.835], [4.723, 9.189, 19.766], [2.407, 4.39, 16.267], [3.278, 5.786, 18.242], [2.113, 7.498, 18.404], [2.184, 5.799, 22.032], [2.758, 0.301, 17.574], [6.321, 7.551, 22.32], [8.728, 0.55, 20.068], [6.32, 0.55, 22.32], [10.093, 4.527, 15.586], [7.434, 5.8, 22.034], [10.202, 7.556, 23.791], [3.566, 0.326, 19.576], [3.656, 2.3, 23.422], [4.906, 2.307, 21.838], [4.951, 4.055, 23.793], [4.952, 0.552, 23.792], [4.905, 5.81, 21.837], [3.769, 8.494, 12.414], [8.539, 2.261, 18.228], [10.245, 10.164, 16.331], [10.214, 6.629, 12.724], [7.598, 3.629, 16.438], [1.227, 5.68, 15.701], [4.268, 0.398, 16.304], [9.455, 1.368, 15.613], [9.049, 9.932, 17.874], [4.589, 6.163, 16.285], [5.526, 9.388, 16.405], [5.776, 2.14, 15.893], [1.912, 8.48, 14.154], [10.058, 8.775, 15.317], [1.062, 9.37, 18.096], [2.0, 7.307, 16.335], [6.558, 1.342, 12.411], [1.459, 6.009, 13.983], [4.941, 8.61, 14.683], [9.364, 3.036, 16.447]]}, "structure_after_r2SCAN": {"cell_angstrom": [10.5, 10.5, 29.0], "elements": "O Si O Si O O O Si Si Si Si O O O O O O O Si O O O O O O O O Si Si O O O Si Si Si Si O O O O O Si O Si Si O O Si O O O Si Si Si O O Si O O O O O O O O O O Si Si O O Si O O O Hf Hf O O O O Hf Hf O O Hf O O O Hf Hf O Hf O O O O O O Hf Hf Hf O Hf Hf O O O O O O O O O Hf Hf Hf O O O O Hf Hf O O O Hf O O Hf O Hf Hf O Hf O O O O Hf O O O O O O Nb Na O Nb O O O Na Nb Na Na O O O O O O Nb", "tags": "00011100100010000111001100100010110000110000111000011111110011111011111012211122112222122111112111222211121111111112222122222211112121212212222211111111111111111111", "positions_angstrom": [[5.39, 8.342, 5.785], [2.246, 3.444, 5.869], [2.34, 6.485, 7.853], [3.544, 8.951, 10.87], [9.065, 5.281, 10.633], [6.411, 9.174, 12.572], [1.194, 2.421, 5.151], [0.856, 8.887, 6.367], [7.706, 4.603, 10.027], [4.861, 2.137, 6.483], [2.404, 6.354, 6.224], [0.125, 1.775, 7.476], [9.771, 9.39, 10.251], [1.341, 10.381, 5.93], [5.27, 7.155, 8.1], [6.27, 3.005, 6.495], [5.158, 4.375, 8.344], [3.087, 3.859, 9.716], [1.961, 1.192, 11.052], [5.679, 6.596, 12.829], [3.773, 2.955, 5.576], [7.704, 4.504, 8.379], [0.836, 5.198, 18.124], [3.844, 5.005, 11.866], [3.962, 6.274, 5.855], [1.108, 8.76, 7.965], [2.486, 8.037, 10.067], [6.443, 4.4, 7.348], [5.823, 9.786, 6.398], [7.312, 9.922, 5.81], [7.403, 10.467, 10.367], [1.628, 7.661, 5.629], [5.456, 5.249, 11.972], [6.373, 2.649, 11.553], [0.986, 2.712, 8.456], [5.941, 8.342, 8.956], [6.418, 5.698, 6.356], [5.719, 9.681, 8.027], [3.107, 0.019, 10.906], [0.474, 8.533, 12.493], [4.353, 1.982, 8.034], [0.433, 1.247, 5.973], [5.031, 0.62, 5.925], [8.786, 10.09, 6.362], [10.239, 9.733, 11.821], [5.018, 8.634, 10.245], [0.472, 2.249, 17.87], [1.553, 7.498, 8.866], [9.752, 8.802, 6.099], [9.444, 0.815, 5.511], [1.853, 4.984, 5.534], [2.652, 4.067, 11.268], [0.104, 5.162, 10.102], [5.263, 8.157, 13.093], [0.662, 0.597, 11.774], [2.486, 2.544, 11.857], [7.325, 10.385, 11.995], [5.178, 2.559, 10.452], [0.121, 3.906, 9.103], [8.699, 10.322, 7.978], [7.542, 8.207, 9.202], [6.387, 5.409, 10.614], [6.02, 3.851, 12.623], [0.35, 6.613, 9.458], [1.569, 1.695, 9.565], [2.088, 3.343, 7.468], [1.218, 4.867, 11.256], [8.418, 9.608, 9.41], [4.43, 3.168, 9.136], [7.671, 3.114, 10.691], [8.823, 10.211, 12.549], [5.295, 6.881, 6.499], [6.424, 7.047, 16.576], [7.874, -0.089, 23.88], [7.546, 8.661, 22.066], [4.729, 5.087, 19.823], [7.46, -0.036, 18.628], [0.914, 6.933, 20.141], [10.315, -0.084, 23.829], [5.017, 8.667, 21.87], [8.567, 5.067, 18.17], [2.216, 3.425, 18.428], [1.183, 3.411, 22.355], [2.623, 3.41, 23.882], [5.064, 6.915, 23.828], [9.02, 5.161, 23.455], [6.983, -0.477, 16.446], [7.874, 3.411, 23.884], [2.296, 1.661, 22.067], [10.124, 1.68, 19.789], [7.276, 6.64, 18.38], [0.88, 0.034, 20.16], [7.393, 3.375, 18.608], [6.137, -0.07, 20.254], [2.624, -0.09, 23.881], [6.414, 8.668, 18.476], [6.035, 4.961, 18.24], [8.943, 7.101, 19.573], [7.546, 1.662, 22.068], [3.768, 5.16, 23.456], [3.769, 8.659, 23.455], [6.433, 3.412, 22.356], [3.634, 3.332, 19.969], [9.998, 5.233, 19.674], [10.194, 8.812, 19.711], [2.296, 8.661, 22.067], [6.144, 3.395, 20.252], [6.194, 6.762, 20.152], [3.907, 8.286, 17.833], [0.961, 3.403, 20.155], [6.108, 1.628, 18.325], [1.63, -0.422, 16.042], [3.174, 1.644, 18.167], [3.632, 6.95, 20.027], [4.667, 1.565, 19.753], [1.183, -0.089, 22.356], [9.02, 1.661, 23.457], [10.315, 3.416, 23.826], [10.269, 1.668, 21.871], [8.907, 3.428, 20.002], [7.874, 6.911, 23.881], [1.184, 6.911, 22.353], [9.019, 8.661, 23.456], [2.624, 6.909, 23.879], [10.268, 8.67, 21.87], [10.267, 5.17, 21.87], [4.841, 8.568, 19.809], [2.548, 3.821, 16.276], [3.378, 5.164, 18.309], [2.233, 6.873, 18.456], [2.296, 5.159, 22.067], [2.851, -0.314, 17.657], [6.433, 6.911, 22.355], [8.848, -0.094, 20.099], [6.433, -0.09, 22.355], [10.242, 3.855, 15.664], [7.546, 5.16, 22.069], [10.315, 6.916, 23.826], [3.685, -0.295, 19.636], [3.769, 1.66, 23.457], [5.018, 1.667, 21.873], [5.064, 3.415, 23.828], [5.065, -0.088, 23.827], [5.017, 5.17, 21.872], [3.796, 8.456, 12.413], [8.678, 1.618, 18.266], [10.384, 9.45, 16.374], [10.164, 6.577, 13.055], [7.745, 2.965, 16.471], [1.322, 5.085, 15.754], [4.394, -0.149, 16.466], [9.627, 0.665, 15.68], [9.153, 9.259, 17.9], [4.617, 5.471, 16.363], [5.618, 8.822, 16.46], [5.888, 1.555, 15.974], [1.981, 8.114, 14.195], [10.155, 8.074, 15.32], [1.135, 8.728, 18.136], [2.134, 6.697, 16.399], [6.619, 1.304, 12.408], [1.452, 5.521, 14.042], [5.04, 8.358, 14.665], [9.506, 2.352, 16.486]]}, "run_times": ["melt and quench of 2 cells with the learned potential PET-MAD, 64 runs (164 atoms): 2,143 to 8,063 s each on 4 vCPUs (AMD EPYC, Intel Xeon).", "r²SCAN relaxation, 127 runs (164 atoms): 98 to 1,112 s each on 16 vCPUs (AMD EPYC, Intel Xeon).", "HSE06 single point, 3 runs (164 atoms): 463 to 929 s each on 16 vCPUs (AMD EPYC, Intel Xeon)."]}